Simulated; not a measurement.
{"formula": "Zr6NbAl5", "space_group": "P2/m", "property": "Bader charges", "method": {"name": "r²SCAN, with Bader's analysis of the density", "program": "our DFT code", "known_error": "In our tests on over 100 crystals, our DFT code's and VASP's mean charges of an element differed by 0.01 e in the median, and by about 0.3 e at most, in perchlorates, where our DFT code's match a calculation with all the electrons."}, "notes": ["Sites are numbered by element in the order of the structure's list, and are given only where an element's atoms differ by 0.05 e or more.", "A Bader charge is not an oxidation state: in a salt it's usually smaller, and in an alloy it also counts how the atoms share the space.", "Our own script averages the atoms' charges, and gives any maximum of the density on a bond between two like atoms of a non-metal or metalloid to those atoms.", "Electrons between the atoms, as in an electride, count as an atom's unless the density has a maximum there."], "structure": {"cell": {"a": 5.027, "b": 6.297, "c": 7.44, "beta": 97.23}, "sites": [["Zr", "2i", 0, 0.2563, 0], ["Zr", "4o", 0.3463, 0.2504, 0.6673], ["Nb", "1d", 0.5, 0, 0], ["Al", "1e", 0.5, 0.5, 0], ["Al", "2m", 0.1578, 0, 0.3235], ["Al", "2n", 0.1553, 0.5, 0.3413]], "relaxed_in": "r²SCAN", "starting_structure": "a calculated one from the Alexandria database"}, "values": {"mean_charges_e": {"Zr": 0.81, "Nb": -0.6, "Al": -0.85}, "charges_of_unlike_sites_e": {"Zr1": 0.85, "Zr2": 0.79, "Al1": -0.81, "Al2": -0.85, "Al3": -0.87}, "mean_basin_volumes_Å3": {"Zr": 17.6, "Nb": 22.5, "Al": 21.1}}, "ground_state": {"method": "r²SCAN", "program": "our DFT code", "energy_above_hull_meV_per_atom": 89, "magnetic_order": "none"}, "run_times": {"this_property": ["Our DFT code, r²SCAN single point with Bader charges (12 atoms, 360 k-points): 19 s on 16 vCPUs (AMD EPYC)."]}}